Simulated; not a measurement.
{"formula": "Ce4Ni6Al23", "space_group": "C2/m", "property": "surface energy and work function", "of": {"face": "(2 0 -1)", "terminations": ["Al, with Al at 0.20 Å and Al at 0.40 Å beneath it as cut", "Al, with Al at 0.31 Å and Al at 0.93 Å beneath it as cut"]}, "method": {"name": "r²SCAN on a slab", "program": "dft", "known_error": "In our r²SCAN tests on four faces of Fe and Ni, work functions were 0.25 to 1.0 eV too low, and Fe's mean surface energy matched measurement; other magnets' are untested."}, "notes": ["The slab was started in the crystal's magnetic order, and no other was tried at the face.", "Its f electrons can settle in other orbitals than the crystal's, which isn't checked directly. In our tests that moved a metal's surface energy by about 0.1 J/m², and made an oxide's far too high.", "The surface stress is rough: in our test on one face of a metal, it went from 0.8 to 1.9 N/m with the mesh and the thickness.", "The moments are sizes, for each element's outermost atoms, however deep those lie. Each is within a sphere whose radius is about 0.4 of its atom's shortest bond, so a change in that bond at the face changes the value by that alone.", "The cut parts a slightly buckled plane of atoms, and a face that ends in the whole plane can have very different values.", "The slab's two sides differ, so its energy and stress are their means, and any pair of numbers is in the order of the terminations.", "The slab is bare and stoichiometric. A learned potential (PET-OMat) chose its cut and starting positions, from which r²SCAN relaxed it, with its middle held. A reconstruction may have been missed, and no other thickness was tried.", "The remaining notes are on the crystal's structure and ground state.", "r²SCAN leaves the 4f electron of trivalent Ce at the Fermi level, which can make an insulator a metal. A partly filled 4f shell has several states in r²SCAN, and a calculation can end in one that is up to 0.1 eV per atom above the lowest.", "r²SCAN can give a metal moments that are too large, or that the real one lacks, and can choose the wrong order."], "values": {"mean_surface_energy_J_per_m2": 1.5, "work_function_eV": [4.21, 3.84], "mean_tensile_surface_stress_averaged_over_directions_N_per_m": 1.1, "outer_atoms_move_out_from_slab_middle_A": [{"Al": -0.32}, {"Al": -0.04}], "moment_within_spheres_of_topmost_atoms_μB": [{"Ce": 0.84}, {"Ce": 1.0}], "their_moment_within_spheres_in_the_crystal_μB": [{"Ce": 0.73}, {"Ce": 0.73}]}, "structure": {"cell": {"a": 15.991, "b": 4.102, "c": 18.238, "beta": 113.23}, "sites": [["Ce", "4i", 0.2653, 0, 0.7168], ["Ce", "4i", 0.4292, 0, 0.0926], ["Ni", "4i", 0.0073, 0, 0.6316], ["Ni", "4i", 0.2268, 0, 0.8972], ["Ni", "4i", 0.31, 0, 0.4335], ["Al", "2a", 0, 0, 0], ["Al", "4i", 0.0816, 0, 0.1882], ["Al", "4i", 0.0906, 0, 0.7765], ["Al", "4i", 0.0901, 0, 0.5463], ["Al", "4i", 0.1427, 0, 0.3595], ["Al", "4i", 0.2043, 0, 0.0218], ["Al", "4i", 0.2547, 0, 0.5453], ["Al", "4i", 0.2768, 0, 0.177], ["Al", "4i", 0.3758, 0, 0.9036], ["Al", "4i", 0.3931, 0, 0.3414], ["Al", "4i", 0.4296, 0, 0.5612], ["Al", "4i", 0.4689, 0, 0.7183]], "relaxed_in": "r²SCAN", "starting_structure": "a calculated one from the Materials Project", "slab": {"atoms": 66, "thickness_A": 16.0, "surface_cell": {"a": 4.1, "b": 16.9, "gamma": 83.0}}}, "ground_state": {"method": "r²SCAN", "program": "dft", "energy_above_hull_meV_per_atom": 0, "magnetic_order": "antiferromagnetic"}, "notes_on_the_results": {"notes": ["The cut breaks 26.2 Al–Al (2.60 to 3.21 Å), 20.3 Ce–Al (3.09 to 3.25 Å) and 5.8 Ni–Al (2.48 to 2.52 Å) bonds per nm², for the two new faces together.", "Another cut of this face gives 1.55 J/m², as the mean of its two sides."]}, "run_times": {"this_property": ["The learned potential PET-OMat, first guess at the structure, which DFT may not use (66 atoms): 8 s on 4 vCPUs (AMD EPYC).", "The learned potential PET-OMat, screening and relaxations of candidate slabs, 6 runs: from 11 s (at most 96 atoms) to 12 min (at most 200 atoms, 8 faces) on 16 vCPUs, summing to 20 min.", "r²SCAN relaxation in a fixed cell, 3 runs (66 atoms, 27 k-points, spin-polarised, cell with vacuum): from 94 s to 15 min (both of those: 5 steps) on 16 vCPUs (AMD EPYC), summing to 29 min.", "r²SCAN single point, 5 runs (66 atoms, spin-polarised): from 2.3 min to 18 min (both of those: 56 k-points, cell with vacuum) on 16 vCPUs (AMD EPYC), summing to 54 min.", "r²SCAN relaxation in a fixed cell, with its SCF unconverged, 2 runs (132 atoms, 9 k-points, spin-polarised, cell with vacuum): 56 min and 1.8 h (3 steps) on 32 vCPUs.", "r²SCAN relaxation in a fixed cell, out of memory (132 atoms, 9 k-points, spin-polarised, cell with vacuum): 4 s on 32 vCPUs (Intel Xeon).", "Together these used 116 vCPU-hours.", "These runs were for 4 cuts of its faces together."]}}